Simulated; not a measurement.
{"formula": "Sc6AlSn2", "space_group": "P-62m", "property": "plasma frequency and Fermi velocity", "method": {"name": "r²SCAN", "program": "The DFT code and BoltzTraP2 26.3.1", "known_error": "In our tests on 28 metals, its plasma frequencies missed the measured ones by 13% in the median and were mostly too high, most of all in the magnets Fe and FeSn, at 1.7 and 2.6 times the measured."}, "notes": ["BoltzTraP2 interpolated the bands from 228 irreducible k-points. The sums over the Fermi surface are at 300 K, without spin–orbit coupling. The plasma frequency is Drude's, unscreened. All electrons are taken to have one mean free path λ, which isn't calculated. Correlations that make electrons heavier are left out.", "These are the figures of the magnetic order that is given, and can change much with that order.", "The remaining notes are on the crystal's structure and ground state.", "r²SCAN can give a metal moments that are too large, or that the real one lacks, and can choose the wrong order."], "values": {"plasma_frequency_eV": 1.82, "rms_fermi_velocity_1e5_m_per_s": 2.44, "resistivity_times_mean_free_path_1e-16_ohm_m2": 37.6, "lowest_plasma_frequency_eV": 1.36, "highest_plasma_frequency_eV": 2.51, "resistivity_times_mean_free_path_along_best_axis_1e-16_ohm_m2": 19.4, "resistivity_times_mean_free_path_along_worst_axis_1e-16_ohm_m2": 71.2, "spin_polarisation_of_current_percent": 83}, "structure": {"cell": {"a": 7.702, "c": 4.117}, "sites": [["Sc", "3f", 0.4061, 0, 0], ["Sc", "3g", 0.7527, 0, 0.5], ["Al", "1a", 0, 0, 0], ["Sn", "2d", "1/3", "2/3", 0.5]], "relaxed_in": "r²SCAN", "starting_structure": "a calculated one from the Alexandria database"}, "ground_state": {"method": "r²SCAN", "program": "dft", "energy_above_hull_meV_per_atom": 35, "magnetic_order": "ferromagnetic"}, "notes_on_the_results": {"notes": ["The plasma frequency is 1.36 eV in the ab plane and 2.51 along c, with a root mean square of 1.82.", "The resistivity times λ is 71.2 × 10⁻¹⁶ Ω m² in the ab plane and 19.4 along c, with a harmonic mean of 37.6.", "The mean plasma frequency is 1.74 eV for the majority spin and 0.53 eV for the minority spin, which add in squares. In these sums the two spins have 0.48 and 0.02 states per eV and atom, with root-mean-square velocities of 2.38 and 3.61 × 10⁵ m/s. With one relaxation time, the current's spin polarisation is 83%, in favour of the majority spin."]}, "run_times": {"this_property": ["r²SCAN single point with band energies, 5 runs (9 atoms, 588 k-points, spin-polarised): from 13 s (bands at 42 k-points) to 2.1 min (bands at 320 k-points) on 16 vCPUs, summing to 4.0 min.", "BoltzTraP2, band interpolation and Boltzmann transport, 3 runs (9 atoms, 13 bands): from 3 s (42 irreducible k-points) to 5 s (228 irreducible k-points) on 4 vCPUs (AMD EPYC), summing to 12 s.", "Together these used 65 vCPU-minutes."]}}